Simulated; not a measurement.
{"formula": "KCu(CO3)F", "space_group": "Pmc2_1", "property": "orbital make-up of the electronic states", "method": {"name": "r²SCAN+U (U = 3 eV on Cu), with Löwdin's projections of the states", "program": "our DFT code", "known_error": "In our tests on eleven compounds of Cr to Ni, VASP's U, which acts on other orbitals than our DFT code's, gave the d states 1 to 9 points more of the valence edge, in one made the lowest empty state another band's, and moved the d states' centre up by up to 0.4 eV and the anion's p down by up to 0.6 in the five where those were compared, while another choice of orbitals often changes a share by 10 to 60% of itself."}, "notes": ["Our DFT code projects the states on free atoms' orbitals, made orthogonal by Löwdin's method, and our own script averages over energy, so counts and shares are approximate.", "A shell's centre is the mean energy of the middle 80% of its filled states, over all its element's atoms, and its marks are the means around their 10% and 90% points. Its count includes its share of the bonds, so a formally empty shell has one too.", "What a shell has below the lowest energy that is counted, as in the 2s bands of N, O and F, is left out, so its count can be short.", "Energies are from the valence-band top, and states are counted down to −12 eV, or −17 for K 3p. A shell may have gaps between its marks, so its centre is a mean and needn't be a level. Weight in a distant band can pull a mark far out, and the centre too.", "The U lowers the filled states of the shell that it acts on and raises the empty ones, so these figures depend on its size.", "The shares of the highest filled and the lowest empty state are means over any states that are degenerate with them. Those within 0.3 eV can differ, since a flatter band nearby can outweigh that state.", "The rest of the states lies in shells that aren't named, such as most elements' outer s, or in no orbital, as between the atoms. Most metals' empty p shells aren't projected on, so their neighbours' counts and shares take in part of that weight.", "The remaining notes are on the crystal's structure and ground state.", "In our tests on ten oxides and oxychlorides of divalent Cu, the gap in r²SCAN with a U missed measured ones by 0.4 eV on average, and was from 1.0 too narrow to 0.4 too wide.", "r²SCAN+U can choose the wrong magnetic order, or give one to a crystal that really has none."], "caution": "The crystal's structure or ground state is in some doubt; see the notes after the results.", "structure": {"cell": {"a": 3.988, "b": 5.007, "c": 8.982}, "sites": [["K", "2a", 0, 0.2104, 0], ["Cu", "2b", 0.5, 0.2856, 0.3446], ["C", "2b", 0.5, 0.2829, 0.664], ["O", "2b", 0.5, 0.1441, 0.543], ["O", "2b", 0.5, 0.1678, 0.7894], ["O", "2b", 0.5, 0.4585, 0.1536], ["F", "2a", 0, 0.3093, 0.3509]], "relaxed_in": "r²SCAN+U (U = 3 eV on Cu)", "starting_structure": "a measured one from the Crystallography Open Database"}, "values": {"filled_shells": {"K 3p": {"electrons_per_atom": 6.0, "centre_eV": -11.38, "lower_mark_eV": -11.5, "upper_mark_eV": -11.2}, "Cu 3d": {"electrons_per_atom": 9.2, "centre_eV": -3.5, "lower_mark_eV": -5.7, "upper_mark_eV": -1.8}, "C 2p": {"electrons_per_atom": 1.4, "centre_eV": -6.2, "lower_mark_eV": -7.2, "upper_mark_eV": -4.6}, "O 2p": {"electrons_per_atom": 4.8, "centre_eV": -3.49, "lower_mark_eV": -7.7, "upper_mark_eV": -1.0}, "F 2p": {"electrons_per_atom": 5.7, "centre_eV": -3.54, "lower_mark_eV": -5.7, "upper_mark_eV": -2.0}}, "shares_within_0.3_eV_of_the_valence_band_top_percent": {"O 2p": 77, "Cu 3d": 17, "F 2p": 4, "the rest": 2}, "shares_within_0.3_eV_of_the_conduction_band_bottom_percent": {"Cu 3d": 69, "O 2p": 16, "F 2p": 9, "the rest": 5}, "shares_of_the_highest_filled_state_percent": {"O 2p": 69, "Cu 3d": 21, "F 2p": 7, "the rest": 2}, "shares_of_the_lowest_empty_state_percent": {"Cu 3d": 72, "O 2p": 13, "F 2p": 9, "the rest": 6}}, "ground_state": {"method": "r²SCAN+U", "program": "our DFT code", "energy_above_hull_meV_per_atom": 0, "magnetic_order": "antiferromagnetic"}, "notes_on_the_results": {"notes": ["The highest energy at which K 3p holds most of the states is −11.20 eV, and the next band begins 2.00 eV above that.", "The remaining notes are on the crystal's structure and ground state.", "The electrons with a U may settle in several states, and this is the lowest that a search found in this cell."]}, "run_times": {"this_property": ["Our DFT code, r²SCAN+U single point with density of states (28 atoms, 60 k-points, 539-point k-mesh for the density of states, spin-polarised): 80 s on 16 vCPUs (AMD EPYC)."]}}